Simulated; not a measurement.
{"formula": "SrLaMn2O6", "space_group": "I-42m", "property": "optical response and colour of a metal", "method": {"name": "r²SCAN+U (U = 1.7 eV on Mn)", "program": "dft", "known_error": "In our tests on 21 metals, its reflectance near 633 nm missed the measured one by 4 percentage points in the median, but by 19 to 28 in copper, TiN and AuAl₂, and in an earlier test by 38 in VN."}, "notes": ["The spectrum is that of independent particles, without local fields or spin–orbit coupling. The free electrons' damping isn't calculated, but taken as 0.1 eV. The transitions between bands are smeared by 0.1 eV, and their lifetimes, which would smooth peaks and dips, are left out.", "A reflectance is a flat surface's at normal incidence, and the colour is that of its mirror reflection in daylight. They and ε are means over polarisations. The film is free-standing and has that mean ε, and the sunlight is AM1.5G. The sphere is far smaller than the wavelength, and a value for a range is a mean over photon energy. The dip is the lowest clear local minimum from 390 to 750 nm, and its place is only rough.", "These are the figures of the magnetic order that is given, and can change much with that order. The plasma energy and colour can be far off if the moments are false. r²SCAN+U misplaces the f levels of La, so the transitions from or to them are unreliable.", "The lowest plasmon is taken as the first energy at which ε₁ rises through zero with an ε₂ under 2, or under 5 if that zero is sharp. The strongest peak of energy loss can lie far higher.", "The remaining notes are on the crystal's structure and ground state.", "r²SCAN+U can choose the wrong magnetic order, or give one to a crystal that really has none."], "caution": "The crystal's structure or ground state is in some doubt; see the notes after the results.", "values": {"unscreened_plasma_energy_of_free_electrons_eV": 3.34, "least_unscreened_plasma_energy_over_polarisations_eV": 3.07, "polarisation_of_plasmon_and_onset": "along c", "lowest_plasmon_eV": 2.29, "interband_onset_eV": null, "width_of_clear_window_above_plasmon_eV": 0.0, "reflectance_percent": {"450 nm": 8, "550 nm": 18, "633 nm": 24, "650 nm": 24}, "permittivity_at_633_nm": {"ε1": 1.4, "ε2": 4.4}, "dip_in_reflectance": {"wavelength_nm": 480, "reflectance_percent": 7}, "interband_ε2": {"0.5 eV": 2.7, "0.75 eV": 3.0, "1 eV": 2.8, "1.25 eV": 2.4, "1.5 eV": 2.6, "2 eV": 4.1, "3 eV": 1.1, "5 eV": 5.8}, "colour_CIELAB": {"L*": 49, "a*": 10, "b*": 25, "C*": 27}, "sunlight_absorbed_by_an_opaque_piece_percent": 70, "daylight_through_a_10_nm_film_percent": 75, "width_of_hyperbolic_range_eV": 0.0, "absorption_of_a_small_sphere_in_water_um2_per_um3": {"400 to 700 nm": 15, "700 to 1350 nm": 19}, "mean_interband_ε2_from_800_to_2500_nm": 2.7}, "structure": {"cell": {"a": 5.431, "c": 7.807}, "sites": [["Sr", "2a", 0, 0, 0], ["La", "2b", 0, 0, 0.5], ["Mn", "4d", 0, 0.5, 0.25], ["O", "4c", 0, 0.5, 0], ["O", "8i", 0.2156, 0.2156, 0.2553]], "relaxed_in": "r²SCAN+U (U = 1.7 eV on Mn)", "starting_structure": "a calculated one from the Alexandria database"}, "ground_state": {"method": "r²SCAN+U", "program": "dft", "energy_above_hull_meV_per_atom": 0, "magnetic_order": "ferromagnetic"}, "notes_on_the_results": {"notes": ["The free electrons' plasma energy is 3.34 eV (3.1 across c and 3.8 along c). The plasmon is given for light polarised along c, where the crystal conducts best. That polarisation's ε₁ first rises through zero at 1.65 eV, but with an ε₂ of 3.2 that is too damped to count as a plasmon. With such a loss a zero counts only if its width is under a fifth of its energy, and this one's width is 1.09 eV. The lowest zero that is sharp, or has little loss, is the plasmon at 2.29 eV. By axis, the lowest plasmons are: none under 8 eV (a zero at 1.19 eV is too damped) across c and 2.29 eV (a zero at 1.65 eV is too damped) along c.", "Up to 8 eV, the mean ε₂ of the transitions between bands has local peaks of 4.6 at 1.8 eV and 5.8 at 5.0 eV. For light polarised along c, the ε₂ of the transitions between bands is already over 1 at 0.3 eV, the lowest energy that is looked at, so no onset is given. But it falls under 1 higher up. Counting only energies below 5 eV, it stays there longest from 2.41 eV, and that stretch ends at 3.77 eV. It is over 1 at the plasmon, so no clear window, in which it would stay under 1, opens there.", "Between 0.5 and 5 eV, a small sphere of it in water absorbs with its most prominent peak at 2.18 eV, where its cross-section for each volume is 27 μm² per μm³ and ε is −0.32 + 2.7i for the polarisation that absorbs most. By 5 eV that cross-section has risen further, to 33. The sphere's plasmon needs ε₁ near −3.5 and a small ε₂.", "From 1.19 eV to 1.65 eV, ε₁ is negative for one polarisation and positive for another, and that is the widest of several such stretches. But to count as hyperbolic it has to be larger in size than ε₂ in both, and no such range is 0.05 eV wide. Within that stretch it comes nearest at 1.36 eV, where ε is 1.9 + 2.5i across c and −2.6 + 3.3i along c.", "The remaining notes are on the crystal's structure and ground state.", "The crystal comes out as a metal with its U, which suits insulators: a U favours moments, and an order of charges or orbitals that would open a gap can be missed."]}, "run_times": {"this_property": ["r²SCAN+U single point with independent-particle optics (10 atoms, 1,024 k-points, 113 bands, k·p interpolation between the k-points, spin-polarised): 88 s on 16 vCPUs (AMD EPYC)."]}}